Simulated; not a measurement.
{"formula": "TiSeS", "space_group": "P2_1/m", "property": "optical response and colour of a metal", "method": {"name": "r²SCAN+rVV10", "program": "dft", "known_error": "In our tests on 21 metals, its reflectance near 633 nm missed the measured one by 4 percentage points in the median, but by 19 to 28 in copper, TiN and AuAl₂, and in an earlier test by 38 in VN."}, "notes": ["The spectrum is that of independent particles, without local fields or spin–orbit coupling. The free electrons' damping isn't calculated, but taken as 0.1 eV. The transitions between bands are smeared by 0.1 eV, and their lifetimes, which would smooth peaks and dips, are left out.", "A reflectance is a flat surface's at normal incidence, and the colour is that of its mirror reflection in daylight. They and ε are means over polarisations. The film is free-standing and has that mean ε, and the sunlight is AM1.5G. The sphere is far smaller than the wavelength, and a value for a range is a mean over photon energy. The dip is the lowest clear local minimum from 390 to 750 nm, and its place is only rough.", "Local fields would change ε most for light polarised perpendicular to its layers."], "values": {"unscreened_plasma_energy_of_free_electrons_eV": null, "polarisation_of_plasmon_and_onset": "none, as they are those of the mean ε", "lowest_plasmon_eV": null, "interband_onset_eV": null, "reflectance_percent": {"450 nm": 25, "550 nm": 39, "633 nm": 50, "650 nm": 50}, "permittivity_at_633_nm": {"ε1": -2.0, "ε2": 15}, "dip_in_reflectance": {"wavelength_nm": 470, "reflectance_percent": 25}, "interband_ε2": {"0.5 eV": 6.8, "0.75 eV": 10, "1 eV": 11, "1.25 eV": 13, "1.5 eV": 21, "2 eV": 13, "3 eV": 6.3, "5 eV": 9.1}, "plasmonic_quality_−ε1/ε2_at_633_nm": 0.13, "colour_CIELAB": {"L*": 69, "a*": 7, "b*": 19, "C*": 20}, "sunlight_absorbed_by_an_opaque_piece_percent": 58, "daylight_through_a_10_nm_film_percent": 48, "width_of_hyperbolic_range_eV": 0.0, "absorption_of_a_small_sphere_in_water_um2_per_um3": {"400 to 700 nm": 16, "700 to 1350 nm": 3.6}, "mean_interband_ε2_from_800_to_2500_nm": 13}, "structure": {"cell": {"a": 6.021, "b": 3.475, "c": 5.972, "beta": 90.84}, "sites": [["Ti", "2e", 0.243, 0.25, 0.0041], ["Se", "2e", 0.5865, 0.25, 0.2573], ["S", "2e", 0.9126, 0.25, 0.7672]], "relaxed_in": "r²SCAN+rVV10", "starting_structure": "a calculated one from the Open Quantum Materials Database"}, "ground_state": {"method": "r²SCAN+rVV10", "program": "dft", "energy_above_hull_meV_per_atom": 1, "magnetic_order": "none"}, "notes_on_the_results": {"notes": ["In this method it is a semimetal, whose few free carriers depend on how the Fermi level is smeared. Their plasma energy comes out about 0.9 eV (1.1 along b, 1.0 perpendicular to the bc plane and 0.3 along c), which is too rough to count as a value, and the plasmon gets none either.", "Up to 8 eV, the mean ε₂ of the transitions between bands has local peaks of 22 at 1.6 eV and 12 at 4.0 eV. It is already over 1 at 0.3 eV, the lowest energy that is looked at, so no onset is given.", "At 633 nm, by axis, ε is −7.1 + 17i along b, −5.6 + 23i along a and 6.7 + 6.1i along c. Depending on the polarisation, the reflectance runs from 28 to 61%, a contrast of 32 points by the unrounded values.", "Between 0.5 and 5 eV, a small sphere of it in water absorbs with its most prominent peak at 2.33 eV, where its cross-section for each volume is 24 μm² per μm³ and ε is −0.67 + 6.6i for the polarisation that absorbs most. By 5 eV that cross-section has risen further, to 57. The sphere's plasmon needs ε₁ near −3.5 and a small ε₂.", "From 5.74 eV to 6.48 eV, ε₁ is negative for one polarisation and positive for another, and that is the widest of several such stretches. But to count as hyperbolic it has to be larger in size than ε₂ in both, and no such range is 0.05 eV wide. Within that stretch it comes nearest at 5.92 eV, where ε is −1.4 + 4.3i perpendicular to the bc plane and 0.83 + 5.3i along c."]}, "run_times": {"this_property": ["r²SCAN+rVV10 single point with independent-particle optics (6 atoms, 450 k-points, 225-point k-mesh for the optics, 83 bands, k·p interpolation between the k-points): 75 s on 4 vCPUs (Intel Xeon)."]}}